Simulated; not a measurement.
{"formula": "Ti2C", "space_group": "Fd-3m", "property": "vacancy", "of": {"defect": "Ti vacancy", "charge": 0}, "method": {"name": "r²SCAN supercell, relaxed in a fixed cell", "program": "dft", "known_error": "In 25 pure metals the vacancy's energy was 0.3 eV from the measured one on average and up to 1.1 eV off; no alloy or metallic compound was checked, and of magnetic compounds only two oxides, whose O vacancies were 0.3 and 0.9 eV too high."}, "notes": ["It is in a supercell of 72 atoms that repeats every 10.6 Å."], "caution": "Some of these results are doubtful; see the notes after them.", "structure": {"origin_choice": 2, "cell": {"a": 8.621}, "sites": [["Ti", "32e", 0.2437, 0.2437, 0.2437], ["C", "16c", 0, 0, 0]], "relaxed_in": "r²SCAN", "starting_structure": "a calculated one from the Materials Project"}, "values": {"formation_energy_with_its_atom_put_in_its_element_eV": 5.01, "the_same_with_no_atom_moved_eV": 5.28, "element_as": "ω-Ti (space group P6/mmm, lower in r²SCAN than its usual form)", "change_of_net_moment_muB": 0.0}, "ground_state": {"method": "r²SCAN", "program": "dft", "energy_above_hull_meV_per_atom": 5, "magnetic_order": "none"}, "notes_on_the_results": {"notes": ["Relaxing moves the nearest atoms: 3 C by 0.09 Å outwards on average.", "A learned potential (PET-OMat) gave DFT its first guess, and found no other low minimum by pushing the atoms around this vacancy.", "The crystal lies above a mixture that has elemental Ti, so Ti's chemical potential in it may be above the element's, which would raise the energy by as much."]}, "run_times": {"this_property": ["The learned potential PET-OMat, relaxations of a supercell with a vacancy (71 atoms, 1 defect position): 25 s on 16 vCPUs (AMD EPYC).", "r²SCAN relaxation in a fixed cell, 2 runs (3×3×3 k-mesh): 5.2 min (72 atoms, 4 steps) and 8.2 min (71 atoms, 5 steps) on 16 vCPUs (AMD EPYC).", "r²SCAN single point, 4 runs (71 atoms): from 2.2 min (3×3×3 k-mesh) to 40 min (180 k-points) on 16 vCPUs, summing to 70 min.", "r²SCAN single point, 2 runs (12 atoms): 17 s (162 k-points) and 87 s (1,080 k-points) on 4 vCPUs (AMD EPYC).", "Together these used 23 vCPU-hours.", "Its runs, timed or not, include those on the perfect crystal, but not any shared ones behind its element's energy."]}}